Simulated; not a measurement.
{"formula": "Li4Ti3V3Sb2O16", "space_group": "P1", "property": "relaxed structure and formation energy", "method": {"name": "r²SCAN+U (U = 1.4 eV on Ti and 1 eV on V)", "program": "dft", "known_error": "On oxides and halides with a U in our tests, it missed measured formation enthalpies by 0.03 eV per atom and volumes by 1% on average. Its competing phases and elements may have used any of our builds. Put on one zero, their energies agreed within 0.13 meV per atom in nine of ten, but about one magnetic run in fifty ended in another state."}, "notes": ["A learned potential took the relaxation's first steps, and DFT finished it. No distortion of lower symmetry was looked for, except any that an order of spins or orbitals brings, so the crystal may be unstable against one.", "The values with spin–orbit coupling rest on a further run, with no atom moved and the spins started along c. All the others leave it out.", "The hull is built from a list of measured and predicted phases of these elements, in the same method. Most of those were relaxed by a learned potential and then loosely by DFT, which in a few left the potential's cell as it was.", "The energies of the metals with a U, and of O₂, F₂ and Cl₂, each have a shift that is fitted to measured formation enthalpies.", "A label such as Li1 counts that element's sites, in the structure's order.", "Its gap is called direct or indirect in the zone of the magnetic cell, which is twice as large as the crystal's primitive cell and folds its bands.", "In our tests on oxides, the gap in r²SCAN with a U missed measured ones by 0.5 eV on average, and was about as often too wide as too narrow.", "r²SCAN+U can choose the wrong magnetic order, or give one to a crystal that really has none."], "caution": "Some of these results are doubtful; see the notes after them.", "structure": {"cell": {"a": 5.896, "b": 5.918, "c": 10.588, "alpha": 90.4, "beta": 90.09, "gamma": 119.77}, "sites": [["Li", "1a", 0, 0, 0], ["Li", "1a", 0.0042, 0.0059, 0.4972], ["Li", "1a", 0.3368, 0.6662, 0.3882], ["Li", "1a", 0.6743, 0.3388, 0.8904], ["Ti", "1a", 0.1744, 0.8278, 0.7279], ["Ti", "1a", 0.6599, 0.8269, 0.7284], ["Ti", "1a", 0.8334, 0.6626, 0.2309], ["V", "1a", 0.1767, 0.3466, 0.7203], ["V", "1a", 0.3493, 0.1793, 0.2183], ["V", "1a", 0.8168, 0.1711, 0.2247], ["Sb", "1a", 0.3333, 0.6632, 0.0251], ["Sb", "1a", 0.6699, 0.3336, 0.5241], ["O", "1a", 0.0006, 0.9946, 0.817], ["O", "1a", 0.019, 0.5182, 0.8157], ["O", "1a", 0.153, 0.3102, 0.1169], ["O", "1a", 0.1663, 0.8498, 0.1135], ["O", "1a", 0.317, 0.1598, 0.6131], ["O", "1a", 0.3479, 0.6892, 0.6184], ["O", "1a", 0.4953, 0.9839, 0.8203], ["O", "1a", 0.5061, 0.5175, 0.816], ["O", "1a", 0.5182, 0.5016, 0.317], ["O", "1a", 0.5278, 0.0183, 0.3153], ["O", "1a", 0.6886, 0.3523, 0.1157], ["O", "1a", 0.6913, 0.8494, 0.1111], ["O", "1a", 0.8486, 0.1602, 0.6133], ["O", "1a", 0.8495, 0.6932, 0.6104], ["O", "1a", 0.9861, 0.4958, 0.319], ["O", "1a", 0.999, 0.0019, 0.3154]], "relaxed_in": "r²SCAN+U (U = 1.4 eV on Ti and 1 eV on V)", "before_relaxation": {"source": "a calculated one from the Materials Project", "space_group": "P1", "cell": {"a": 5.981, "b": 6.003, "c": 10.545, "alpha": 90.38, "beta": 90.02, "gamma": 119.7}, "sites": [["Li", "1a", 0, 0, 0], ["Li", "1a", 0.0059, 0.0068, 0.4984], ["Li", "1a", 0.3427, 0.6749, 0.3972], ["Li", "1a", 0.6777, 0.3424, 0.8949], ["Ti", "1a", 0.1768, 0.8305, 0.7282], ["Ti", "1a", 0.662, 0.8286, 0.7286], ["Ti", "1a", 0.8314, 0.6595, 0.2326], ["V", "1a", 0.1784, 0.3481, 0.7184], ["V", "1a", 0.347, 0.1788, 0.2187], ["V", "1a", 0.8261, 0.1732, 0.225], ["Sb", "1a", 0.3376, 0.6712, 0.0214], ["Sb", "1a", 0.6747, 0.3388, 0.5201], ["O", "1a", 0.0028, 0.9981, 0.8163], ["O", "1a", 0.0262, 0.5278, 0.8199], ["O", "1a", 0.1516, 0.3149, 0.116], ["O", "1a", 0.1667, 0.8527, 0.1124], ["O", "1a", 0.3202, 0.1627, 0.6121], ["O", "1a", 0.352, 0.6945, 0.6168], ["O", "1a", 0.496, 0.984, 0.8233], ["O", "1a", 0.5107, 0.5258, 0.8191], ["O", "1a", 0.5238, 0.5064, 0.3223], ["O", "1a", 0.5352, 0.0273, 0.3194], ["O", "1a", 0.6906, 0.3551, 0.1166], ["O", "1a", 0.6951, 0.8526, 0.1116], ["O", "1a", 0.8515, 0.164, 0.6127], ["O", "1a", 0.8536, 0.6983, 0.6102], ["O", "1a", 0.9871, 0.5009, 0.3243], ["O", "1a", 0.9998, 0.002, 0.3161]]}}, "values": {"formation_energy_eV_per_atom": -2.517, "energy_above_hull_meV_per_atom": 65, "band_gap_eV": 1.05, "gap_is_direct": true, "least_direct_gap_eV": 1.05, "density_g_per_cm3": 4.26, "volume_Å3_per_atom": 11.45, "magnetic_order": "antiferromagnetic", "kind_of_order_is_decided_in_this_method": true, "net_moment_μB_per_formula_unit": 0.0, "formation_energy_with_spin_orbit_eV_per_atom": -2.514, "band_gap_with_spin_orbit_eV": 1.05, "dimensions_of_bonding": 3, "is_polar": true, "nearest_neighbours_Å": {"V–O": 1.77, "Ti–O": 1.85, "Li–O": 1.92, "Sb–O": 2.03}, "neighbours": {"Li1 and Li2": "4 O at 1.93 to 2.02 Å [LiO₄, with angles of 87 to 128°]", "Li3 and Li4": "4 O (3 at 1.92 to 1.98 and 1 at 2.39 to 2.44 Å) [LiO₄ tetrahedron, uneven bonds, angles 102 to 114°]", "Ti1, Ti2 and Ti3": "6 O at 1.85 to 2.12 Å [TiO₆ octahedron, uneven bonds, angles 82 to 101°]", "V1 and V2": "6 O at 1.95 to 2.09 Å [VO₆ octahedron, angles 81 to 98°]", "V3": "6 O at 1.77 to 2.08 Å [VO₆ octahedron, uneven bonds, angles 80 to 97°]", "Sb1 and Sb2": "6 O (3 at 2.03 to 2.07 and 3 at 2.72 to 2.75 Å) [SbO₃ trigonal pyramid]", "O1": "1 Li at 1.94 Å, 2 Ti at 1.98 Å and 1 V at 2.09 Å", "O2, O8, O9 and O15": "1 Ti at 1.85 to 1.88 Å, 1 Li at 1.92 to 1.94 Å, 1 V at 1.94 to 1.96 Å and 1 Sb at 2.72 to 2.75 Å", "O3": "2 V at 2.00 and 2.08 Å, 1 Li at 2.01 Å and 1 Sb at 2.07 Å", "O4, O5, O12 and O13": "1 Li at 1.98 to 2.02 Å, 1 V at 2.02 to 2.05 Å, 1 Sb at 2.03 to 2.04 Å and 1 Ti at 2.11 to 2.12 Å", "O6": "2 Ti at 1.97 Å, 1 V at 2.07 Å and 1 Li at 2.44 Å", "O7": "2 Ti at 1.91 Å, 1 Li at 1.96 Å and 1 Sb at 2.74 Å", "O10": "2 V at 1.77 and 2.02 Å, 1 Li at 1.98 Å and 1 Sb at 2.73 Å", "O11": "2 V at 1.97 and 2.05 Å, 1 Ti at 2.00 Å and 1 Li at 2.39 Å", "O14": "1 Li at 2.01 Å, 1 Sb at 2.05 Å and 2 Ti at 2.08 Å", "O16": "1 Li at 1.93 Å, 1 Ti at 1.95 Å and 2 V at 2.04 and 2.07 Å"}, "shortest_distances_of_other_pairs_Å": {"V–V": 2.78, "Ti–V": 2.85, "Ti–Ti": 2.86, "Li–V": 2.91, "Li–Ti": 3.01, "Li–Sb": 3.39, "V–Sb": 3.54, "Ti–Sb": 3.55, "Li–Li": 3.58}, "lowest_mixture_of_other_formulas": [{"formula": "Li3VO4", "space_group": "Pmn2_1", "share_of_atoms": 0.381, "formation_energy_eV_per_atom": -2.5, "structure_is_from": "the Materials Project"}, {"formula": "TiO2", "space_group": "I4_1/amd", "share_of_atoms": 0.321, "formation_energy_eV_per_atom": -3.301, "structure_is_from": "the Materials Project"}, {"formula": "VSbO4", "space_group": "I4_1md", "share_of_atoms": 0.173, "formation_energy_eV_per_atom": -2.094, "structure_is_from": "the Materials Project"}, {"formula": "V3O5", "space_group": "P-1", "share_of_atoms": 0.082, "formation_energy_eV_per_atom": -2.519, "structure_is_from": "the Materials Project"}, {"formula": "Sb", "share_of_atoms": 0.043}], "energy_above_that_mixture_meV_per_atom": 65}, "notes_on_the_results": {"notes": ["Through its 4 O, each Li shares edges with 0 to 2 Ti and 0 to 2 V, and corners with 1 to 5 Ti, 1 to 5 V and 3 Sb. Through their 6 O, Ti1 and Ti2 each share edges with 1 Li, 2 Ti, 2 V and 1 Sb, and corners with 4 Li and 2 Sb. Through its 6 O, Ti3 shares edges with 1 Li, 4 V and 1 Sb, and corners with 4 Li and 2 Sb. Through its 6 O, V1 shares edges with 1 Li, 4 Ti and 1 Sb, and corners with 4 Li and 2 Sb. Through their 6 O, V2 and V3 each share edges with 1 Li, 2 Ti, 2 V and 1 Sb, and corners with 4 Li and 2 Sb. Through its 6 O, Sb1 shares edges with 2 Ti and 1 V, and corners with 6 Li, 2 Ti and 4 V. Through its 6 O, Sb2 shares edges with 1 Ti and 2 V, and corners with 6 Li, 4 Ti and 2 V.", "The formation energy is relative to bcc Li, Ti's fitted energy, V's fitted energy, rhombohedral Sb and O₂'s fitted energy.", "The TiO₂ in the mixture lies 8 meV per atom below its usual form, which is in space group P4_2/mnm (COD 9001681).", "No other structure of this formula was found to lie lower.", "Occupations of the d shells' natural orbitals, out of 1 for each spin, with U = 1.4 eV on Ti and 1 eV on V: Ti1, majority 0.30, 0.29, 0.19, 0.17, 0.15 and minority 0.30, 0.29, 0.19, 0.16, 0.15; Ti2, 0.30, 0.29, 0.19, 0.17, 0.15 in both spins; Ti3, majority 0.30, 0.29, 0.19, 0.17, 0.15 and minority 0.30, 0.29, 0.19, 0.16, 0.15; V1, majority 0.97, 0.96, 0.28, 0.23, 0.16 and minority 0.23, 0.21, 0.12, 0.08 × 2. Other sites are left out.", "The electrons with a U may settle in several states, and this is the lowest that a search found in this cell."]}, "run_times": {"relaxation_and_ground_state": ["The learned potential PET-OMat, first guess at the structure, which DFT may not use (28 atoms): 15 s on 4 vCPUs (AMD EPYC).", "r²SCAN+U single point, 48 runs: from 12 s (56 atoms, 8 k-points, spin-polarised, light settings) to 11 min (56 atoms, 96 k-points, spin-polarised) on 16 vCPUs, summing to 82 min.", "r²SCAN+U search for the lowest filling of the orbitals (28 atoms, 12 k-points, spin-polarised, light settings): 3.0 min on 4 vCPUs (Intel Xeon).", "r²SCAN+U search for the lowest filling of the orbitals (56 atoms, 4 k-points, spin-polarised, light settings): 17 s on 16 vCPUs (AMD EPYC).", "r²SCAN+U relaxation, 6 runs (spin-polarised): from 49 s (56 atoms, 16 k-points, 9 steps) to 12 min (28 atoms, 192 k-points, 2 steps) on 16 vCPUs, summing to 24 min.", "r²SCAN+U single point with band energies, 3 runs (56 atoms, spin-polarised): from 30 s (12 k-points, bands at 12 k-points) to 5.7 min (96 k-points, bands at 59 k-points) on 16 vCPUs (Intel Xeon), summing to 11 min.", "r²SCAN+U+SOC single point with band energies (56 atoms, 12 k-points, bands at 12 k-points): 4.1 min on 16 vCPUs (Intel Xeon).", "Together these used 33 vCPU-hours."]}}